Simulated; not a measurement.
{"material": "amorphous In₃₉Zn₃₂Sn₂₉ oxide", "family": "amorphous oxide semiconductors", "design": {"base": "Zn", "second": "Sn", "second_percent": 29, "third": "In", "third_percent": 39, "fourth": null, "fourth_percent": 0}, "nominal_atomic_percent": {"In": 15.69, "O": 59.76, "Sn": 11.67, "Zn": 12.88}, "method": "One cell of this glass, which learned potentials quenched from the melt and DFT then relaxed. One cell's values scatter about the glass's. Springs kept the hot anions from pairing. So fast a quench leaves more disorder than a real glass has, and the composition may really crystallise or unmix. VASP then calculated the cells in r²SCAN+rVV10 at one k-point, without spin. A cell counts as relaxed if no force is over 0.15 eV/Å. A learned potential proposes how the ions follow a strain or a field, and directions in which it slides are pinned. That can leave one cell's modulus a fifth too high. The moduli are Voigt's averages, an upper bound. Neighbours are counted within 1.32 times the cation's usual distance to its three nearest anions, and their means are over the cations. The mean bond length averages each kind of bond's median. The formation energy is from the elements' crystals and molecules, whose runs had their own cutoff and k-meshes, with no correction. The electrons' responses are plain r²SCAN's. ε∞ is from our DFT code, by perturbation theory on a 3×3×3 mesh, with the cells as VASP had relaxed them. The ions' part of κ is VASP's, with Born charges from a finite field at one k-point. The spectrum is VASP's, of independent electrons on a 3×3×3 mesh, with the empty bands raised by HSE06's shift. Tauc's line is fitted where α is 30,000 to 200,000 per cm, and no gap is given where it ends well below the cells' lowest transitions. The index is at 633 nm, from our DFT code's ε∞, with that spectrum's dispersion.", "check_against_measurements": {"summary": "Against measurements on dense films and bulk glasses of oxides and oxynitrides, this method's mean error, and its root-mean-square error in a change, were: density 1% low and 5% (45 cases); Young's modulus 18% low and 21% (29 cases); index 1% high and 3% (34 cases); dielectric constant κ 3% low and 37% (76 cases); Tauc gap 13% low and 23% (31 cases, and 1 with no value). Over amorphous materials of all sorts, they were 1% high and 2% for 50 bond lengths, and 1% high and 13% for 53 coordination numbers. No formation energy or thermal conductivity was compared. Those cases had ε∞ from VASP's finite field at one k-point, so the index and κ with our DFT code's ε∞ haven't been compared with measurements.", "properties": {"density": {"bar": "met", "least_change_taken_as_resolved": "12%"}, "Young's modulus": {"bar": "missed, with an error in a change of 21% (23% among films), against a bar of 11% and 64% for predicting no change", "least_change_taken_as_resolved": "26%"}, "refractive index": {"bar": "missed, with an error in a change of 4.1% among films, against a bar of 3.5% and 19% for predicting no change", "least_change_taken_as_resolved": "7%"}, "dielectric constant κ": {"bar": "missed, with an error in a change of 37% (45% among films), against a bar of 15% and 90% for predicting no change", "least_change_taken_as_resolved": "57%"}, "mean bond length": {"bar": "missed, with an error in a change of 2.7% among films, against a bar of 2% and 22% for predicting no change", "least_change_taken_as_resolved": "4%"}, "mean coordination number": {"bar": "missed, with an error in a change of 13% (15% among films), against a bar of 10% and 69% for predicting no change", "least_change_taken_as_resolved": "17%"}}}, "atoms_in_the_cell": {"In": 16, "O": 61, "Sn": 12, "Zn": 13}, "density_g_per_cm3": 6.05, "youngs_modulus_gpa": 88.661, "mean_coordination": 5.073, "mean_bond_length_angstrom": 2.068, "formation_energy_ev_per_atom": -1.686, "static_dielectric_constant": 13.214, "refractive_index": 2.086, "bulk_modulus_gpa": 88.991, "shear_modulus_gpa": 33.232, "electronic_dielectric_constant": 4.11, "hse06_gap_between_levels_at_gamma_ev": 2.439, "failures": [], "structure_from_the_learned_potential": {"cubic_cell_side_angstrom": 11.21, "positions_angstrom": {"In": [[2.264, 2.95, 1.011], [6.527, 6.997, 3.481], [10.204, 3.084, 1.266], [8.294, 9.705, 1.393], [5.75, 7.97, 9.725], [0.311, 3.104, 9.236], [8.883, 8.363, 9.776], [8.89, 4.277, 4.135], [1.791, 6.261, 5.526], [3.033, 0.23, 3.935], [4.252, 10.609, 7.353], [6.753, 1.886, 1.694], [5.916, 10.084, 4.149], [1.361, 8.286, 8.466], [2.695, 0.465, 9.823], [4.375, 5.02, 2.442]], "O": [[1.535, 1.536, 5.339], [8.514, 2.523, 5.247], [0.603, 2.023, 2.079], [8.322, 0.198, 8.784], [1.497, 10.026, 3.981], [3.457, 5.918, 6.892], [5.982, 6.381, 1.522], [6.09, 6.197, 6.992], [5.589, 0.664, 8.276], [3.312, 7.627, 4.857], [9.392, 10.83, 2.897], [2.632, 0.834, 7.69], [10.451, 2.004, 7.815], [8.222, 5.829, 2.965], [0.686, 3.956, 11.127], [3.433, 6.929, 2.228], [4.419, 10.901, 5.349], [10.776, 10.511, 8.01], [9.568, 2.189, 10.615], [2.017, 3.659, 8.215], [9.954, 10.099, 10.973], [7.095, 9.419, 10.26], [6.988, 4.465, 10.971], [8.555, 2.617, 2.525], [5.61, 8.796, 7.791], [10.416, 4.924, 8.901], [4.126, 8.067, 10.839], [3.05, 8.879, 7.346], [10.861, 7.724, 9.824], [7.501, 3.439, 8.153], [1.877, 4.127, 5.387], [1.709, 9.794, 9.818], [8.746, 8.538, 7.574], [8.735, 7.766, 0.654], [6.369, 2.068, 10.532], [5.199, 3.226, 1.611], [3.629, 4.958, 0.299], [10.852, 4.183, 3.339], [0.906, 7.145, 3.826], [4.025, 9.847, 2.8], [7.023, 8.933, 2.84], [4.597, 2.992, 6.386], [7.411, 6.733, 9.633], [6.045, 8.171, 5.228], [3.023, 2.031, 3.062], [3.423, 2.285, 10.698], [1.987, 6.431, 9.673], [0.566, 7.086, 6.976], [2.012, 8.918, 1.203], [9.237, 4.947, 6.112], [4.499, 10.8, 10.592], [9.593, 5.05, 0.521], [0.771, 1.219, 10.148], [6.601, 0.763, 3.446], [2.234, 4.44, 2.572], [4.932, 4.314, 8.961], [0.824, 6.589, 0.919], [7.309, 0.17, 0.686], [7.56, 10.754, 5.64], [10.125, 0.048, 5.476], [5.413, 5.323, 4.189]], "Sn": [[8.949, 10.464, 7.037], [8.443, 0.838, 4.244], [6.436, 0.103, 10.041], [10.177, 0.45, 9.672], [7.82, 5.962, 0.871], [2.434, 8.393, 3.19], [4.46, 7.638, 6.498], [5.045, 3.613, 10.829], [2.675, 2.656, 6.668], [1.336, 3.007, 3.764], [11.114, 5.821, 10.548], [2.766, 6.836, 0.344]], "Zn": [[5.034, 4.817, 5.963], [10.363, 5.905, 7.207], [3.909, 9.683, 0.827], [3.15, 5.159, 8.705], [0.498, 9.234, 0.032], [9.068, 3.18, 7.012], [0.597, 5.724, 2.603], [0.352, 0.703, 6.752], [7.234, 7.76, 6.795], [6.759, 5.215, 8.59], [8.033, 3.11, 10.008], [10.944, 10.433, 3.828], [5.827, 2.516, 7.819]]}}, "structure_relaxed_by_dft": {"cubic_cell_side_angstrom": 11.177, "positions_angstrom": {"In": [[2.261, 2.933, 1.014], [6.492, 6.996, 3.451], [10.17, 3.085, 1.261], [8.283, 9.692, 1.387], [5.728, 7.887, 9.715], [0.315, 3.093, 9.221], [8.849, 8.343, 9.747], [8.828, 4.27, 4.127], [1.777, 6.245, 5.509], [3.031, 0.254, 3.925], [4.213, 10.549, 7.331], [6.731, 1.895, 1.682], [5.901, 10.068, 4.143], [1.295, 8.32, 8.413], [2.691, 0.456, 9.809], [4.347, 5.0, 2.436]], "O": [[1.534, 1.533, 5.307], [8.492, 2.511, 5.247], [0.58, 2.002, 2.088], [8.314, 0.168, 8.756], [1.508, 10.006, 4.017], [3.445, 5.884, 6.866], [5.945, 6.37, 1.494], [6.087, 6.179, 6.949], [5.578, 0.612, 8.218], [3.316, 7.584, 4.832], [9.374, 10.81, 2.884], [2.586, 0.822, 7.664], [10.447, 1.959, 7.803], [8.189, 5.823, 2.949], [0.695, 3.954, 11.105], [3.415, 6.91, 2.226], [4.412, 10.899, 5.342], [10.777, 10.427, 8.006], [9.552, 2.188, 10.576], [2.022, 3.642, 8.206], [9.924, 10.071, 10.96], [7.053, 9.366, 10.224], [6.984, 4.393, 11.012], [8.528, 2.616, 2.526], [5.579, 8.74, 7.791], [10.387, 4.906, 8.865], [4.11, 8.05, 10.822], [3.009, 8.842, 7.296], [10.816, 7.708, 9.777], [7.492, 3.417, 8.114], [1.866, 4.117, 5.378], [1.721, 9.763, 9.805], [8.733, 8.502, 7.541], [8.713, 7.751, 0.654], [6.317, 2.06, 10.411], [5.154, 3.199, 1.608], [3.6, 4.942, 0.289], [10.798, 4.178, 3.348], [0.888, 7.15, 3.823], [4.028, 9.826, 2.808], [7.005, 8.925, 2.818], [4.595, 2.962, 6.373], [7.407, 6.669, 9.627], [6.02, 8.159, 5.204], [3.014, 2.05, 3.04], [3.411, 2.276, 10.654], [1.959, 6.426, 9.638], [0.543, 7.084, 6.938], [2.005, 8.924, 1.227], [9.188, 4.938, 6.097], [4.495, 10.78, 10.578], [9.573, 5.046, 0.514], [0.779, 1.215, 10.153], [6.582, 0.773, 3.433], [2.204, 4.443, 2.568], [4.932, 4.345, 8.939], [0.802, 6.605, 0.92], [7.319, 0.2, 0.66], [7.555, 10.709, 5.618], [10.125, 0.056, 5.466], [5.409, 5.306, 4.168]], "Sn": [[8.957, 10.427, 7.006], [8.424, 0.841, 4.231], [6.419, 0.087, 9.996], [10.162, 0.441, 9.655], [7.796, 5.951, 0.857], [2.43, 8.38, 3.196], [4.446, 7.601, 6.476], [5.028, 3.606, 10.792], [2.669, 2.653, 6.648], [1.312, 3.008, 3.756], [11.084, 5.815, 10.511], [2.749, 6.817, 0.341]], "Zn": [[5.034, 4.787, 5.941], [10.291, 5.924, 7.195], [3.914, 9.657, 0.843], [3.139, 5.165, 8.689], [0.497, 9.201, 0.054], [9.079, 3.157, 6.998], [0.556, 5.729, 2.6], [0.423, 0.654, 6.755], [7.214, 7.759, 6.753], [6.77, 5.193, 8.512], [8.011, 3.09, 9.971], [10.936, 10.422, 3.795], [5.822, 2.474, 7.81]]}}, "run_times": ["r²SCAN response to a field in our DFT code, 4 runs (99 to 102 atoms): 27 to 36 s each on one H100."]}